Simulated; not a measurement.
{"formula": "LiCuGeF6", "space_group": "P-31c", "property": "spin–orbit splittings at the band edges", "method": {"name": "r²SCAN with spin–orbit coupling", "program": "dft", "known_error": "In our tests on 11 semiconductors with no atom heavier than tellurium, r²SCAN's split-off energies were typically 5% under the measured ones (in Carrier and Wei, arXiv:cond-mat/0403409), while its gaps are usually too narrow, and its spin splittings have had only one test against measurement (Sakano et al., arXiv:1205.3005)."}, "notes": ["The bands, and so the gap, were made self-consistent with spin–orbit coupling, with no atom moved.", "The crystal has an inversion, which with time reversal keeps every level twofold, so no band's spins are split.", "The remaining notes are on the crystal's structure and ground state.", "r²SCAN puts Cu's and Ag's filled d levels too high, so such a compound's gap is typically 1 to 2 eV too narrow, and can close."], "structure": {"cell": {"a": 5.036, "c": 9.265}, "sites": [["Li", "2c", "1/3", "2/3", 0.25], ["Cu", "2b", 0, 0, 0], ["Ge", "2d", "2/3", "1/3", 0.25], ["F", "12i", 0.0296, 0.376, 0.64]], "relaxed_in": "r²SCAN", "starting_structure": "a calculated one from the Alexandria database"}, "values": {"r²SCAN_gap_without_the_coupling_eV": 0.58, "r²SCAN_gap_with_the_coupling_eV": 0.55, "valence_top_at": "Γ", "conduction_bottom_at": "Γ", "valence_spin_splitting_meV": 0, "valence_spin_splitting_coefficient_α_eV_Å": 0, "conduction_spin_splitting_meV": 0, "conduction_spin_splitting_coefficient_α_eV_Å": 0}, "ground_state": {"method": "r²SCAN", "program": "dft", "energy_above_hull_meV_per_atom": 87, "magnetic_order": "none"}, "notes_on_the_results": {"notes": ["Without the coupling, neither edge is a threefold level that lies clear of the other bands, so no split-off energy is given."]}, "run_times": {"this_property": ["r²SCAN+SOC single point with band energies (18 atoms, 75 k-points, with a search for the band edges over many further k-points): 27 s on 16 vCPUs (Intel Xeon)."]}}